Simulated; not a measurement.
{"series": "Core levels after adsorption of NHx on bare W(110)", "what_changes": "the number of H", "about": "These values are gathered from the members' own records, and the series may have further members that aren't given here. A pair of members is compared in the methods that have both. The methods disagree on it if two put it in opposite orders, each by more than any stated margin, and it's otherwise too close to tell if one is within that margin. Signs are counted likewise. A percentage is null where the mean size is within the margin. Agreement between methods doesn't show that they're right.", "quantities": [{"quantity": "N 1s binding energy from the Fermi level, in eV", "methods_and_checks": ["Plane-wave PAW DFT in VASP 6.6.1, as the difference of total energies with and without a core hole, corrected on a surface for the hole's periodic images. Each functional takes the same structure, which r²SCAN+rVV10 in our DFT code relaxed, mostly from a learned potential's proposal. Each element's binding energies are tied to one measured line, so the functionals' agreement on their size shows little, and it's their changes between members that test them. The runs have a frozen core, and on our test molecules r²SCAN's 2p shifts of Al, Si, P and S were on average 6 to 7% larger than all-electron PySCF's, by up to 0.6 eV, and some metals' were off by as large a share or more. A small shift whose initial- and final-state parts nearly cancel can be off by a larger one. A member with unlike atoms of an element gives the sort that its note names. Unless the quantity names an element, that atom can be of another element from one member to the next, as the one that binds comes first. Outside metals each face has its own zero, its vacuum level, so a change of binding energy between faces includes that of their potentials, and spectra wouldn't show it as it stands. Members can differ in their site and coverage, and their own records have the known errors."], "members": [{"member": "N", "note": "1s of N, bonded to 4 W of the surface; its sort is unchecked against measurements", "r²SCAN": 396.68, "RPBE": 396.78, "PBEsol": 396.99}, {"member": "NH2", "note": "1s of N in NH2, bonded to 2 H, and to 2 W of the surface; its sort is unchecked against measurements", "r²SCAN": 398.18, "RPBE": 398.25, "PBEsol": 398.32}, {"member": "NH3", "note": "1s of N in NH3, bonded to 3 H, and to W of the surface; its sort is unchecked against measurements", "r²SCAN": 400.18, "RPBE": 400.18, "PBEsol": 400.15}], "agreement": {"margin": 0.1, "all methods": {"on_each_member's_sign": {"agree": 3, "disagree": 0}, "on_each_pair's_order": {"agree": 3, "disagree": 0}}, "RPBE against r²SCAN": {"on_each_member's_sign": {"agree": 3, "disagree": 0}, "on_each_pair's_order": {"agree": 3, "disagree": 0}, "mean_difference": 0.0567, "mean_absolute_difference_as_percent_of_the_mean_size": 0.0, "mean_absolute_difference_in_changes_between_members_as_percent_of_their_mean_size": 2.9}, "PBEsol against r²SCAN": {"on_each_member's_sign": {"agree": 3, "disagree": 0}, "on_each_pair's_order": {"agree": 3, "disagree": 0}, "mean_difference": 0.14, "mean_absolute_difference_as_percent_of_the_mean_size": 0.0, "mean_absolute_difference_in_changes_between_members_as_percent_of_their_mean_size": 9.7}}}, {"quantity": "shift from the substrate's own line, of a surface atom that the species has changed, in eV", "methods_and_checks": ["Plane-wave PAW DFT in VASP 6.6.1, as the difference of total energies with and without a core hole, corrected on a surface for the hole's periodic images. Each functional takes the same structure, which r²SCAN+rVV10 in our DFT code relaxed, mostly from a learned potential's proposal. Each element's binding energies are tied to one measured line, so the functionals' agreement on their size shows little, and it's their changes between members that test them. The runs have a frozen core, and on our test molecules r²SCAN's 2p shifts of Al, Si, P and S were on average 6 to 7% larger than all-electron PySCF's, by up to 0.6 eV, and some metals' were off by as large a share or more. A small shift whose initial- and final-state parts nearly cancel can be off by a larger one. A member with unlike atoms of an element gives the sort that its note names. Unless the quantity names an element, that atom can be of another element from one member to the next, as the one that binds comes first. Outside metals each face has its own zero, its vacuum level, so a change of binding energy between faces includes that of their potentials, and spectra wouldn't show it as it stands. Members can differ in their site and coverage, and their own records have the known errors."], "members": [{"member": "N", "note": "4f7/2 of surface W bonded to 10 W, and to N of the species; its sort is unchecked against measurements", "r²SCAN": 0.02, "RPBE": 0.0, "PBEsol": 0.0}, {"member": "NH2", "note": "4f7/2 of surface W bonded to 10 W, and to N of the species; its sort is unchecked against measurements", "r²SCAN": -0.1, "RPBE": -0.1, "PBEsol": -0.09}, {"member": "NH3", "note": "4f7/2 of surface W bonded to 10 W, and to N of the species; its sort is unchecked against measurements", "r²SCAN": -0.05, "RPBE": -0.06, "PBEsol": -0.05}], "agreement": {"margin": 0.1, "all methods": {"on_each_member's_sign": {"agree": 0, "disagree": 0, "too_close_to_tell": 3}, "on_each_pair's_order": {"agree": 0, "disagree": 0, "too_close_to_tell": 3}}, "RPBE against r²SCAN": {"on_each_member's_sign": {"agree": 0, "disagree": 0, "too_close_to_tell": 3}, "on_each_pair's_order": {"agree": 0, "disagree": 0, "too_close_to_tell": 3}, "mean_difference": -0.01, "mean_absolute_difference_as_percent_of_the_mean_size": null, "mean_absolute_difference_in_changes_between_members_as_percent_of_their_mean_size": null}, "PBEsol against r²SCAN": {"on_each_member's_sign": {"agree": 0, "disagree": 0, "too_close_to_tell": 3}, "on_each_pair's_order": {"agree": 0, "disagree": 0, "too_close_to_tell": 3}, "mean_difference": -0.00333, "mean_absolute_difference_as_percent_of_the_mean_size": null, "mean_absolute_difference_in_changes_between_members_as_percent_of_their_mean_size": null}}}]}